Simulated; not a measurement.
{"material": "amorphous B₁O₁.₀₉N₀.₂₇ on 4H-SiC", "family": "amorphous insulators on GaN and silicon carbide", "design": {"channel": "4H-SiC", "host": "B", "guest": null, "share": 0.1, "nitrogen": 0.2}, "what": "one cell of amorphous B₁O₁.₀₉N₀.₂₇", "formula": "B58N16O63", "method": "Quenched from the melt with the learned potential PET-MAD, which also gave the vibrations, and relaxed with its cell in r²SCAN (our DFT code). The gap with vibrations is from one snapshot, so its difference from the gap at rest is noisy. A gap is at Γ. It passes over one filled level for every 20 anions, and up to as many empty ones that are spread over fewer than ten atoms. The optical permittivity is from r²SCAN in VASP.", "check_against_measurements": {"summary": "Barriers for holes were compared with 18 photoemission values from three groups, mostly of simple oxides on GaN. A change of insulator within one group's values was 0.63 eV off, against 1.03 eV for predicting no change, but among the metal oxides alone it was hardly better than predicting no change. Barriers for electrons failed the same check (1.6 eV off, no better than no change), and oxynitrides, the interface's own dipole and the other properties are unchecked.", "properties": {"barrier for holes": {"bar": "missed, with an error in a change of 0.63 eV, where 0.5 was allowed and predicting no change gives 1.03", "least_change_taken_as_resolved": "0.65 eV"}}, "failed": {"barrier for electrons": "an error in a change of 1.63 eV, against a bar of 0.50 and 1.60 for predicting no change"}}, "known_limit": "Against 12 measured cases on GaN and SiC, ten of this method's conduction edges were within about 0.8 eV, as often high as low. MgO's was about 3 eV too low, and that of an oxide of Al and Ti 1.5 eV too high. So a change in the barrier for electrons between insulators was no better than predicting none.", "caveats": ["By our own rule, a cell is partly crystallised if its cations' strongest Bragg peak is over half a perfect crystal's. Glassy ones have 0.15 to 0.4 of it, and some lie between.", "The hybrid's gaps of these glasses can miss those of real films by about 2 eV either way. Silica's is 9.9 eV against a measured 8.9 (Afanas'ev and Stesmans, 2000), and MgO's barriers on GaN are 2.3 eV for holes and 0.1 for electrons, against a measured 1.2 and 2.8 (Supardan and colleagues, 2019)."], "quench_ps": 13.8, "partly_crystallised": false, "density_g_cm3": 1.715, "optical_permittivity_zz": 2.243, "gap_ev": {"r2scan": 5.608, "hse06": 6.516, "dielectric_dependent_pbe0": 8.856, "dielectric_dependent_pbe0_with_vibrations": 8.589}, "cations": {"B": {"anions_around": 2.966, "median_bond_angstrom": 1.372}}, "largest_force_left_ev_angstrom": 0.206, "structure_from_learned_potential": {"lattice_angstrom": [[12.189, 0.0, 0.0], [0.0, 12.189, 0.0], [0.0, 0.0, 12.189]], "sites_fractional": [["B", 0.5179, 0.9519, 0.7939], ["O", 0.9383, 0.7906, 0.2208], ["N", 0.7968, 0.8924, 0.9753], ["B", 0.8056, 0.5231, 0.5713], ["O", 0.6307, 0.1957, 0.9189], ["O", 0.1706, 0.8006, 0.165], ["O", 0.9337, 0.2062, 0.7982], ["O", 0.644, 0.7486, 0.9978], ["B", 0.5295, 0.3756, 0.9661], ["B", 0.1334, 0.7185, 0.2295], ["O", 0.6594, 0.7436, 0.7204], ["O", 0.7779, 0.149, 0.6922], ["O", 0.3513, 0.5759, 0.3391], ["N", 0.7752, 0.5911, 0.6659], ["B", 0.3525, 0.9733, 0.2169], ["O", 0.2739, 0.8843, 0.6562], ["O", 0.1361, 0.7395, 0.9788], ["B", 0.1864, 0.0317, 0.0833], ["B", 0.8623, 0.6409, 0.7321], ["O", 0.2097, 0.0572, 0.9763], ["N", 0.289, 0.4373, 0.4726], ["O", 0.3938, 0.6771, 0.1789], ["B", 0.6406, 0.7575, 0.2969], ["B", 0.909, 0.9935, 0.5044], ["B", 0.8664, 0.1034, 0.2166], ["B", 0.3696, 0.2673, 0.9723], ["B", 0.3559, 0.536, 0.4429], ["B", 0.0477, 0.3016, 0.4973], ["N", 0.0297, 0.5569, 0.35], ["O", 0.3888, 0.244, 0.0806], ["B", 0.8601, 0.6298, 0.9472], ["O", 0.4418, 0.3302, 0.9129], ["B", 0.3703, 0.8449, 0.6956], ["O", 0.8928, 0.0806, 0.1114], ["B", 0.783, 0.029, 0.3722], ["O", 0.6258, 0.3903, 0.9097], ["B", 0.3335, 0.3285, 0.4534], ["O", 0.2818, 0.2294, 0.9166], ["O", 0.1004, 0.6231, 0.1805], ["B", 0.1804, 0.828, 0.6328], ["B", 0.3674, 0.7799, 0.1445], ["O", 0.5135, 0.2523, 0.2278], ["B", 0.0243, 0.557, 0.233], ["B", 0.8782, 0.9432, 0.9115], ["B", 0.513, 0.5356, 0.5753], ["B", 0.9836, 0.5161, 0.0547], ["B", 0.0634, 0.6864, 0.7335], ["N", 0.5243, 0.1476, 0.3986], ["O", 0.4197, 0.9023, 0.7782], ["N", 0.9643, 0.6242, 0.0005], ["O", 0.5842, 0.5813, 0.0657], ["B", 0.4797, 0.8277, 0.4061], ["B", 0.1782, 0.4731, 0.4886], ["N", 0.5209, 0.9387, 0.4195], ["O", 0.069, 0.6383, 0.8335], ["O", 0.3974, 0.0414, 0.2944], ["N", 0.5215, 0.3933, 0.0833], ["B", 0.026, 0.84, 0.4953], ["O", 0.4088, 0.3164, 0.3715], ["O", 0.1122, 0.2293, 0.555], ["O", 0.586, 0.1572, 0.7345], ["B", 0.9913, 0.4993, 0.4483], ["B", 0.6002, 0.1786, 0.4829], ["O", 0.1709, 0.59, 0.4855], ["O", 0.5747, 0.586, 0.6521], ["O", 0.7687, 0.2977, 0.8205], ["N", 0.9612, 0.6719, 0.6753], ["B", 0.6338, 0.8387, 0.669], ["O", 0.7395, 0.4421, 0.5308], ["B", 0.6682, 0.6383, 0.6793], ["B", 0.9202, 0.9819, 0.712], ["B", 0.5417, 0.4998, 0.1287], ["O", 0.395, 0.7832, 0.4621], ["B", 0.84, 0.7745, 0.2318], ["B", 0.9154, 0.1758, 0.3914], ["N", 0.1266, 0.1742, 0.8274], ["O", 0.5477, 0.7515, 0.3482], ["O", 0.6083, 0.9286, 0.7319], ["B", 0.2185, 0.247, 0.5886], ["O", 0.1508, 0.7205, 0.3407], ["O", 0.2684, 0.0109, 0.1557], ["N", 0.732, 0.7552, 0.2468], ["O", 0.5405, 0.433, 0.5372], ["O", 0.3006, 0.2395, 0.5122], ["N", 0.8598, 0.0846, 0.4432], ["N", 0.0307, 0.4336, 0.9891], ["O", 0.5281, 0.0343, 0.8717], ["B", 0.2032, 0.7748, 0.0593], ["N", 0.0726, 0.4173, 0.491], ["B", 0.9811, 0.034, 0.0618], ["B", 0.0782, 0.4036, 0.9018], ["B", 0.4812, 0.0393, 0.3711], ["B", 0.1706, 0.2754, 0.7798], ["O", 0.1177, 0.8681, 0.5504], ["O", 0.4154, 0.7506, 0.6521], ["B", 0.4788, 0.2386, 0.3324], ["O", 0.9686, 0.9959, 0.9559], ["O", 0.5021, 0.5242, 0.2317], ["O", 0.397, 0.8689, 0.2077], ["O", 0.7217, 0.9477, 0.4186], ["B", 0.4086, 0.7087, 0.5478], ["B", 0.4181, 0.5965, 0.2521], ["O", 0.973, 0.9244, 0.4438], ["B", 0.0584, 0.6688, 0.9406], ["O", 0.0794, 0.0297, 0.1167], ["N", 0.9071, 0.5508, 0.5166], ["O", 0.8829, 0.961, 0.6091], ["O", 0.9209, 0.1799, 0.2786], ["B", 0.6286, 0.9231, 0.473], ["O", 0.9834, 0.7359, 0.4863], ["O", 0.7793, 0.0466, 0.262], ["O", 0.2421, 0.2737, 0.6933], ["B", 0.676, 0.2947, 0.881], ["B", 0.668, 0.6386, 0.023], ["O", 0.8446, 0.6613, 0.8406], ["O", 0.6363, 0.847, 0.5568], ["B", 0.8259, 0.2147, 0.7704], ["O", 0.6457, 0.2816, 0.4869], ["O", 0.9595, 0.4976, 0.1648], ["B", 0.4716, 0.2982, 0.1357], ["O", 0.8671, 0.9364, 0.7982], ["O", 0.1542, 0.739, 0.6949], ["O", 0.7689, 0.5966, 0.0073], ["B", 0.9519, 0.6565, 0.5576], ["B", 0.5826, 0.1276, 0.8443], ["B", 0.1168, 0.6274, 0.3924], ["B", 0.6693, 0.1365, 0.6632], ["O", 0.0144, 0.0422, 0.727], ["B", 0.2036, 0.1462, 0.9109], ["B", 0.6423, 0.3876, 0.5216], ["O", 0.3139, 0.7886, 0.044], ["N", 0.4215, 0.5922, 0.5271], ["O", 0.1329, 0.3774, 0.813], ["O", 0.638, 0.1041, 0.5592], ["B", 0.0219, 0.1358, 0.7863], ["O", 0.9557, 0.2634, 0.4481], ["B", 0.7197, 0.8233, 0.9835]]}, "structure_after_r2scan": {"lattice_angstrom": [[12.153, 0.036, -0.666], [0.036, 11.887, -0.146], [-0.666, -0.146, 12.502]], "sites_fractional": [["B", 0.5381, 0.9488, 0.7617], ["O", 0.9331, 0.8613, 0.2197], ["N", 0.795, 0.885, 0.9698], ["B", 0.7855, 0.544, 0.5452], ["O", 0.6847, 0.1744, 0.9073], ["O", 0.0729, 0.8088, 0.1068], ["O", 0.962, 0.2464, 0.8025], ["O", 0.6626, 0.7168, 0.971], ["B", 0.5464, 0.3334, 0.981], ["B", 0.0169, 0.7687, 0.1929], ["O", 0.6741, 0.7599, 0.6995], ["O", 0.7995, 0.19, 0.6927], ["O", 0.3581, 0.5471, 0.3176], ["N", 0.7643, 0.5864, 0.6521], ["B", 0.335, 0.9812, 0.2232], ["O", 0.3177, 0.7399, 0.7127], ["O", 0.1349, 0.6708, 0.981], ["B", 0.1579, 0.0294, 0.0856], ["B", 0.8568, 0.6141, 0.7322], ["O", 0.1691, 0.0301, 0.9777], ["N", 0.2683, 0.4568, 0.4589], ["O", 0.3798, 0.6719, 0.1788], ["B", 0.6426, 0.7796, 0.2509], ["B", 0.9318, 0.9977, 0.5402], ["B", 0.8648, 0.1237, 0.2383], ["B", 0.4, 0.1997, 0.9847], ["B", 0.3423, 0.5436, 0.422], ["B", 0.0508, 0.3418, 0.5152], ["N", 0.9739, 0.5906, 0.3328], ["O", 0.3984, 0.2199, 0.0927], ["B", 0.8635, 0.5714, 0.9395], ["O", 0.479, 0.2505, 0.9319], ["B", 0.3986, 0.8091, 0.6858], ["O", 0.8753, 0.1124, 0.1319], ["B", 0.7992, 0.0297, 0.383], ["O", 0.6363, 0.3661, 0.9323], ["B", 0.3131, 0.3435, 0.4676], ["O", 0.3261, 0.1304, 0.9293], ["O", 0.9487, 0.672, 0.1591], ["B", 0.2119, 0.7294, 0.6679], ["B", 0.3373, 0.7743, 0.1614], ["O", 0.4878, 0.2947, 0.2536], ["B", 0.953, 0.5764, 0.2171], ["B", 0.855, 0.9634, 0.9175], ["B", 0.4944, 0.5603, 0.5611], ["B", 0.0084, 0.471, 0.0713], ["B", 0.0672, 0.6144, 0.7368], ["N", 0.52, 0.1615, 0.4002], ["O", 0.4506, 0.8777, 0.7646], ["N", 0.9725, 0.5436, 0.9815], ["O", 0.603, 0.5697, 0.0694], ["B", 0.4692, 0.8413, 0.338], ["B", 0.1598, 0.5034, 0.4523], ["N", 0.5284, 0.9441, 0.3856], ["O", 0.0813, 0.5593, 0.8307], ["O", 0.3858, 0.0588, 0.2907], ["N", 0.524, 0.3792, 0.0844], ["B", 0.0607, 0.8338, 0.5609], ["O", 0.3686, 0.3044, 0.3854], ["O", 0.1241, 0.3208, 0.604], ["O", 0.6097, 0.1682, 0.7257], ["B", 0.9632, 0.5254, 0.4272], ["B", 0.6052, 0.1986, 0.4795], ["O", 0.1586, 0.6173, 0.4236], ["O", 0.5584, 0.6141, 0.6417], ["O", 0.7915, 0.3207, 0.8414], ["N", 0.9583, 0.644, 0.6907], ["B", 0.6397, 0.847, 0.6345], ["O", 0.7022, 0.4918, 0.48], ["B", 0.6644, 0.6491, 0.6648], ["B", 0.9052, 0.0009, 0.7317], ["B", 0.5499, 0.4925, 0.1234], ["O", 0.3995, 0.7803, 0.3949], ["B", 0.8346, 0.8249, 0.2088], ["B", 0.935, 0.1766, 0.4173], ["N", 0.15, 0.1765, 0.8405], ["O", 0.5542, 0.7651, 0.2942], ["O", 0.6056, 0.9437, 0.6815], ["B", 0.2324, 0.2994, 0.6315], ["O", 0.0937, 0.7453, 0.2876], ["O", 0.2458, 0.0041, 0.1577], ["N", 0.7321, 0.7893, 0.2049], ["O", 0.5199, 0.4521, 0.5277], ["O", 0.3035, 0.2793, 0.5554], ["N", 0.8909, 0.0731, 0.4536], ["N", 0.1042, 0.4043, 0.0577], ["O", 0.5594, 0.028, 0.8426], ["B", 0.1513, 0.7547, 0.0572], ["N", 0.0543, 0.4484, 0.4628], ["B", 0.9557, 0.0688, 0.0751], ["B", 0.1658, 0.3777, 0.9848], ["B", 0.4824, 0.0517, 0.3628], ["B", 0.2149, 0.2767, 0.825], ["O", 0.1629, 0.8204, 0.6152], ["O", 0.4242, 0.8113, 0.5821], ["B", 0.4544, 0.2527, 0.345], ["O", 0.9296, 0.0379, 0.9697], ["O", 0.5092, 0.5261, 0.2175], ["O", 0.384, 0.8696, 0.2265], ["O", 0.733, 0.9506, 0.4191], ["B", 0.408, 0.7381, 0.4954], ["B", 0.4185, 0.5848, 0.2412], ["O", 0.0277, 0.9395, 0.5311], ["B", 0.0629, 0.5924, 0.9323], ["O", 0.0617, 0.0608, 0.1244], ["N", 0.8902, 0.5661, 0.5077], ["O", 0.8739, 0.9759, 0.6256], ["O", 0.9271, 0.1946, 0.3081], ["B", 0.6343, 0.9176, 0.4474], ["O", 0.9927, 0.7445, 0.5281], ["O", 0.7834, 0.0607, 0.2776], ["O", 0.2685, 0.2965, 0.7386], ["B", 0.7043, 0.2879, 0.8923], ["B", 0.6827, 0.6093, 0.0131], ["O", 0.8392, 0.6147, 0.8384], ["O", 0.6416, 0.8375, 0.5259], ["B", 0.85, 0.2504, 0.7791], ["O", 0.6398, 0.3083, 0.4809], ["O", 0.9585, 0.473, 0.1656], ["B", 0.4673, 0.2994, 0.1466], ["O", 0.8406, 0.965, 0.8056], ["O", 0.1575, 0.6325, 0.6829], ["O", 0.7776, 0.5547, 0.0015], ["B", 0.9483, 0.6554, 0.574], ["B", 0.6173, 0.1228, 0.8273], ["B", 0.0754, 0.6571, 0.3492], ["B", 0.6906, 0.1638, 0.6585], ["O", 0.0043, 0.0548, 0.7588], ["B", 0.2142, 0.1073, 0.917], ["B", 0.6204, 0.4184, 0.498], ["O", 0.2594, 0.7932, 0.0809], ["N", 0.4034, 0.6164, 0.5044], ["O", 0.2326, 0.3548, 0.9112], ["O", 0.6609, 0.131, 0.5538], ["B", 0.0354, 0.1576, 0.7998], ["O", 0.9771, 0.2573, 0.4886], ["B", 0.73, 0.8011, 0.9653]]}, "run_times": ["r²SCAN and HSE06 on the channel's crystal in our DFT code (8 atoms): 8 s on 16 vCPUs (Intel Xeon).", "melt, quench and vibrations of the glass with PET-MAD, 6 runs (137 atoms): 1,628 to 3,449 s each on 4 vCPUs (AMD EPYC, Intel Xeon).", "r²SCAN relaxation of the glass in our DFT code, 6 runs (137 atoms): 357 to 791 s each on 16 vCPUs (AMD EPYC, Intel Xeon).", "levels of the glass in our DFT code, once with HSE06 and twice with dielectric-dependent PBE0, 6 runs (137 atoms): 206 to 301 s each on 16 vCPUs (AMD EPYC).", "melt and quench of the insulator on the channel with PET-MAD, 10 runs (309 atoms): 656 to 1,966 s each on 16 vCPUs (AMD EPYC, Intel Xeon).", "r²SCAN relaxation of the stack in our DFT code, 10 runs (405 atoms): 210 to 506 s each on 16 vCPUs (Intel Xeon)."]}